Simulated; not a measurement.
{"formula": "Y2(CN2)3", "space_group": "C2/m", "property": "point defect", "of": {"defect": "N vacancy", "site": ["N", "4i", 0.31, 0, 0.6682]}, "method": {"name": "r²SCAN supercell at one k-point, searched from several starting structures in PBEsol, corrected for its size, and set against HSE06's band edges", "program": "VASP 6.6.1, with our DFT code for the band edges and the permittivity, and pydefect 0.10.1 for the correction", "known_error": "Seven anion vacancies' levels were 0.6 eV from measured ones on average; formation energies were 0.5 eV off for Schottky and Frenkel pairs, nearly all in halides, and a like calculation of neutral oxygen vacancies was 0.8 eV off."}, "notes": ["The remaining notes are on the crystal's structure and ground state.", "The gap in r²SCAN is typically 20 to 30% too narrow, by our tests."], "caution": "Some of these results are doubtful; see the notes after them.", "structure": {"cell": {"a": 14.299, "b": 3.779, "c": 5.22, "beta": 95.95}, "sites": [["Y", "4i", 0.1342, 0, 0.5704], ["C", "2a", 0, 0, 0], ["C", "4i", 0.3284, 0, 0.9057], ["N", "4i", 0.0118, 0, 0.2354], ["N", "4i", 0.31, 0, 0.6682], ["N", "4i", 0.3434, 0, 0.1377]], "relaxed_in": "r²SCAN", "starting_structure": "a calculated one from the Materials Cloud three-dimensional crystals database, as copied in the data set Massive Atomic Diversity"}, "values": {"host_band_gap_eV": 3.57, "stable_charges": [1, 0], "further_charges_may_be_stable": true, "transition_levels": [{"charges": "+1/0", "above_valence_band_eV": null, "below_conduction_band_eV": null}], "formation_energy_with_fermi_level_at_valence_band_top_eV": {"+1": -0.29, "0": null}, "formation_energy_with_fermi_level_in_mid_gap_eV": 1.49, "growth_for_these_energies": {"chemical_potentials_from_elements_at_0_K_eV": {"N": -0.61}, "in_equilibrium_with": ["elemental C", "solid YN from the Materials Project"]}, "unpaired_electrons": {"+1": 0, "0": 1}}, "ground_state": {"method": "r²SCAN", "program": "our DFT code", "energy_above_hull_meV_per_atom": 0, "magnetic_order": "none"}, "notes_on_the_results": {"notes": ["Charges from +3 to +1 were calculated, in a supercell of 66 atoms whose images lie 10.1 Å apart. There, at one mean-value k-point, away from Γ, VASP relaxed six defect structures with PBEsol, and then, with r²SCAN, the best at each charge that the defect held. A relaxation stops, often at its first step in the second functional, once it is predicted to gain under 4 meV more in the first or 8 meV in the second, and that gain is counted. One that runs out of steps may have up to 50 meV left. The size correction (after Kumagai and Oba) uses a static permittivity of 7.9 to 15.9 by axis. Of three sites it is on the one that is lowest at a charge of +3, by 0.05 and 0.07 eV in PBEsol. Its other charges were started only there, and on another site its levels may differ.", "Aligned by the mean electrostatic potential, HSE06's valence-band top lies 0.47 eV below r²SCAN's, and its conduction-band bottom 0.31 eV above r²SCAN's, whose gap is 2.79 eV with the supercell's settings. Unless it is said below, a deep level stays put while those edges move, so its depth changes by that edge's shift.", "It isn't known whether the defect can turn negative.", "At a charge of +1, its nearest C (at first 1.24 Å away) moves about 0.3 Å inwards. At a charge of 0 the defect has the localised electron. 26% of its orbital is on one C, with 22% on one N and 37% in all on four Y nearby. The C's bond to N, of 1.18 Å, lengthens by 0.06 Å.", "By these energies the crystal can't form from N₂ at 1000 K and 1 bar (−1.03 eV for N), so the growth that needs the least of that gas is taken, whether or not it is the best.", "The following capture's numbers are only for information, and aren't settled, since the energy of one of its two charges isn't. At a charge of 0 the defect can capture a hole from the valence-band top, which frees 2.76 eV. The atoms then move, by 2.6 amu^½ Å in mass-weighted distance, and give 0.92 eV to phonons, so the emission peaks at 1.84 eV. Of that relaxation, 0.34 eV is the correction for the cell's size, mostly for the ions' polarisation beyond it. The motion and its forces are only those within the cell. By the forces that set off that motion, the phonons' mean energy is 135 meV, and so the Huang–Rhys factor is 6.8. That makes the band 0.83 eV wide at half its height in the cold, and 0.83 eV at 300 K. The two states' parabolas cross 0.92 eV up, which is the classical barrier to capture without light. Any error in HSE06's gap passes into these energies.", "No run was made at a negative charge, since the search stops where PBEsol shows no level of the defect's own for more electrons, so such a state isn't ruled out.", "At a charge of 0 the electron is loosely trapped. In our tests such ones came out up to 1.1 eV deeper than in HSE06, so that charge's energy and levels aren't settled.", "These numbers aren't settled, and are only for information. With the Fermi level at the valence-band top, the formation energy came out at 2.47 eV at a charge of 0. A localised carrier's energy is from an orbital of the distorted cell without it, and moves with its band edge from r²SCAN to HSE06. Counted from the valence-band top, the runs put the level (+1/0) at 2.76 eV.", "With the Fermi level less than 0.29 eV above the valence-band top its energy is below zero, so it would form until it had pushed the Fermi level back.", "HSE06 often makes so wide a gap too narrow, by a few tenths of an eV or, in the widest, by over 2 eV, so levels may lie further from one edge or both than is given, and one just inside the true gap may be missed. The edges' error also passes into the formation energies of charged states, and of those with a shallow or localised carrier."]}, "run_times": {"this_property": ["Our DFT code, r²SCAN single point (11 atoms, 72 k-points): 6 s on 4 vCPUs (Intel Xeon).", "Our DFT code, HSE06 single point with band energies (11 atoms, 72 k-points, bands at 3 k-points): 37 s on 16 vCPUs (AMD EPYC).", "Our DFT code, r²SCAN single point with band energies (11 atoms, 162 k-points, bands at 4 k-points): 8 s on 4 vCPUs (AMD EPYC).", "Our DFT code, r²SCAN DFPT Γ-point phonons, permittivity and Born charges with their ground state (11 atoms, 135 k-points, further k-points of its own for the field's response): 19 s on 16 vCPUs (AMD EPYC).", "pydefect, finite-size charge corrections, 10 runs: 2 to 4 s each on 4 vCPUs (AMD EPYC), summing to 25 s.", "Its runs, timed or not, include those on the perfect crystal, and any on an element, but not those behind its hull of competing phases."]}}